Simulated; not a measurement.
{"formula": "Na4Mg(SCN)6", "space_group": "P-31c", "property": "dielectric response", "method": {"name": "r²SCAN perturbation theory, at 0 K", "program": "dft", "known_error": "In our tests against measurements, in r²SCAN, electronic permittivities of main-group and closed-shell compounds were typically 4% too high (65 crystals), and static ones under 20 were 4% off (85, mostly measured at room temperature)."}, "notes": ["The indices and the reflectance, at normal incidence, hold well below the gap and above the vibrations, and the polarisability is by Clausius and Mossotti's relation. A single permittivity is a mean over directions, and the single index and the reflectance follow from the mean electronic permittivity. The principal indices are listed lowest first, and the birefringence is their spread.", "Tensors have x along a and y in the plane of a and b, and a Born tensor is that of the atom at its site's listed position, with a row for each direction of the field. An element's sites are numbered in the structure's order.", "The listed frequencies are harmonic, at Γ and transverse, with each degenerate set given once. Stability away from Γ wasn't calculated.", "The remaining notes are on the crystal's structure and ground state.", "The gap in r²SCAN is typically 20 to 30% too narrow, by our tests."], "structure": {"cell": {"a": 8.609, "c": 13.839}, "sites": [["Na", "2b", 0, 0, 0], ["Na", "2c", "1/3", "2/3", 0.25], ["Na", "4f", "1/3", "2/3", 0.5252], ["Mg", "2d", "2/3", "1/3", 0.25], ["C", "12i", 0.0036, 0.3438, 0.1356], ["N", "12i", 0.1309, 0.4695, 0.6565], ["S", "12i", 0.1608, 0.3529, 0.3918]], "relaxed_in": "r²SCAN", "starting_structure": "a measured one from the Crystallography Open Database"}, "values": {"static_permittivity": 5.42, "electronic_permittivity": 2.73, "ionic_permittivity": 2.7, "refractive_index": 1.65, "principal_refractive_indices": [1.548, 1.701, 1.701], "birefringence": 0.153, "reflectance_below_the_gap": 0.06, "electronic_polarisability_Å3_per_formula_unit": 38.7, "static_permittivity_tensor": [[5.85, 0, 0], [0, 5.85, 0], [0, 0, 4.57]], "electronic_permittivity_tensor": [[2.89, 0, 0], [0, 2.89, 0], [0, 0, 2.4]], "born_charges_e": [{"site": "Na1", "mean": 1.12, "tensor": [[1.15, -0.22, 0], [0.22, 1.15, 0], [0, 0, 1.06]]}, {"site": "Na2", "mean": 1.09, "tensor": [[1.06, 0, 0], [0, 1.06, 0], [0, 0, 1.16]]}, {"site": "Na3", "mean": 1.17, "tensor": [[1.22, -0.1, 0], [0.1, 1.22, 0], [0, 0, 1.09]]}, {"site": "Mg", "mean": 2.94, "tensor": [[3.15, 0, 0], [0, 3.15, 0], [0, 0, 2.51]]}, {"site": "C", "mean": 0.77, "tensor": [[2.34, 0.1, -0.5], [0.17, -0.09, -0.06], [-0.6, -0.07, 0.06]]}, {"site": "N", "mean": -1.29, "tensor": [[-1.23, -0.77, -0.12], [-0.73, -1.87, -0.25], [-0.22, -0.37, -0.77]]}, {"site": "S", "mean": -0.73, "tensor": [[-1.22, 0.12, 0.22], [0.08, -0.52, 0.08], [0.28, 0.08, -0.44]]}], "infrared_active_frequencies_cm-1": [45, 67, 68, 77, 90, 100, 100, 104, 112, 127, 128, 131, 133, 136, 154, 163, 178, 179, 201, 211, 215, 318, 356, 482, 484, 489, 491, 496, 496, 818, 823, 830, 2141, 2149, 2151], "permittivity_that_each_adds": [0.0, 0.35, 0.1, 0.01, 0.07, 0.03, 0.02, 0.08, 0.0, 0.01, 0.3, 0.3, 0.25, 0.17, 0.0, 0.02, 0.02, 0.12, 0.11, 0.16, 0.06, 0.36, 0.07, 0.0, 0.0, 0.0, 0.0, 0.0, 0.01, 0.0, 0.0, 0.0, 0.0, 0.04, 0.0], "other_optical_frequencies_cm-1": [47, 51, 69, 69, 76, 81, 83, 90, 91, 97, 100, 100, 114, 125, 127, 130, 133, 142, 143, 146, 157, 164, 169, 169, 178, 187, 195, 196, 202, 210, 214, 239, 253, 316, 374, 482, 483, 484, 486, 490, 492, 492, 496, 496, 496, 818, 823, 828, 829, 830, 2140, 2145, 2150, 2160, 2170], "highest_polar_longitudinal_frequency_cm-1": 2173}, "ground_state": {"method": "r²SCAN", "program": "dft", "energy_above_hull_meV_per_atom": 93, "magnetic_order": "none"}, "notes_on_the_results": {"notes": ["Of the 2.70 that the ions add to the mean permittivity, 0.36 comes from the vibration at 318 cm⁻¹ (kinetic energy 81% Mg and 11% S), 0.35 from that at 67 cm⁻¹ (49% Na and 35% S) and 0.30 from that at 128 cm⁻¹ (60% Na, 23% S and 11% N). The polar vibrations' mean frequency, weighted by what each adds and taken over inverse squares, is 116 cm⁻¹.", "The lowest optical vibration's kinetic energy is 41% S, 29% Na, 17% N and 13% C, and the highest one's 60% C and 40% N.", "The structure's symmetry forbids piezoelectricity."]}, "run_times": {"this_property": ["r²SCAN DFPT Γ-point phonons, permittivity and Born charges with their ground state (46 atoms, 12 k-points, further k-points of its own for the field's response): 61 s on 16 vCPUs (AMD EPYC)."]}}